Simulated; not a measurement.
{"formula": "Y2ScMgN", "space_group": "P4/mmm", "property": "optical response and colour of a metal", "method": {"name": "r²SCAN", "program": "dft", "known_error": "In our tests on 21 metals, its reflectance near 633 nm missed the measured one by 4 percentage points in the median, but by 19 to 28 in copper, TiN and AuAl₂, and in an earlier test by 38 in VN."}, "notes": ["The spectrum is that of independent particles, without local fields or spin–orbit coupling. The free electrons' damping isn't calculated, but taken as 0.1 eV. The transitions between bands are smeared by 0.1 eV, and their lifetimes, which would smooth peaks and dips, are left out.", "A reflectance is a flat surface's at normal incidence, and the colour is that of its mirror reflection in daylight. They and ε are means over polarisations. The film is free-standing and has that mean ε, and the sunlight is AM1.5G. The sphere is far smaller than the wavelength, and a value for a range is a mean over photon energy. The dip is the lowest clear local minimum from 390 to 750 nm, and its place is only rough.", "The lowest plasmon is taken as the first energy at which ε₁ rises through zero with an ε₂ under 2, or under 5 if that zero is sharp. The strongest peak of energy loss can lie far higher."], "values": {"unscreened_plasma_energy_of_free_electrons_eV": 2.45, "least_unscreened_plasma_energy_over_polarisations_eV": 2.39, "polarisation_of_plasmon_and_onset": "across c", "lowest_plasmon_eV": 7.47, "interband_onset_eV": null, "reflectance_percent": {"450 nm": 46, "550 nm": 45, "633 nm": 43, "650 nm": 43}, "permittivity_at_633_nm": {"ε1": 5.9, "ε2": 15}, "dip_in_reflectance": {"wavelength_nm": 720, "reflectance_percent": 41}, "interband_ε2": {"0.5 eV": 18, "0.75 eV": 19, "1 eV": 19, "1.25 eV": 18, "1.5 eV": 14, "2 eV": 15, "3 eV": 10, "5 eV": 5.9}, "colour_CIELAB": {"L*": 73, "a*": 0, "b*": 0, "C*": 0}, "sunlight_absorbed_by_an_opaque_piece_percent": 54, "daylight_through_a_10_nm_film_percent": 31, "width_of_hyperbolic_range_eV": 0.0, "absorption_of_a_small_sphere_in_water_um2_per_um3": {"400 to 700 nm": 17, "700 to 1350 nm": 6.9}, "mean_interband_ε2_from_800_to_2500_nm": 18}, "structure": {"cell": {"a": 4.956, "c": 4.394}, "sites": [["Y", "2e", 0, 0.5, 0.5], ["Sc", "1a", 0, 0, 0], ["Mg", "1c", 0.5, 0.5, 0], ["N", "1b", 0, 0, 0.5]], "relaxed_in": "r²SCAN", "starting_structure": "a calculated one from the Alexandria database"}, "ground_state": {"method": "r²SCAN", "program": "dft", "energy_above_hull_meV_per_atom": 61, "magnetic_order": "none"}, "notes_on_the_results": {"notes": ["The free electrons' plasma energy is 2.45 eV (2.4 across c and 2.6 along c). The plasmon is given for light polarised across c, since no other principal axis has a lower one. That polarisation's ε₁ first rises through zero at 0.44 eV, but with an ε₂ of 19 that is too damped to count as a plasmon. The lowest zero that is sharp, or has little loss, is the plasmon at 7.47 eV. By axis, the lowest plasmons are: 7.47 eV (a zero at 0.44 eV is too damped) across c and none under 8 eV (a zero at 0.58 eV is too damped) along c.", "Up to 8 eV, the mean ε₂ of the transitions between bands has local peaks of 20 at 0.7 eV, 15 at 2.0 eV and 5.9 at 5.4 eV. For light polarised across c, the ε₂ of the transitions between bands is already over 1 at 0.3 eV, the lowest energy that is looked at, so no onset is given. A clear window, in which it stays under 1 just above the plasmon, is looked for only where the plasmon lies under 5 eV.", "At 633 nm, by axis, ε is 5.2 + 12i across c and 7.5 + 21i along c. Depending on the polarisation, it reflects 40% across c and 50% along c, a contrast of 11 points by the unrounded values.", "Between 0.5 and 5 eV, a small sphere of it in water absorbs with its most prominent peak at 3.99 eV, where its cross-section for each volume is 81 μm² per μm³ and ε is −2.3 + 4.4i for the polarisation that absorbs most. The sphere's plasmon needs ε₁ near −3.5 and a small ε₂.", "From 2.79 eV to 3.65 eV, ε₁ is negative for one polarisation and positive for another, and that is the widest of several such stretches. But to count as hyperbolic it has to be larger in size than ε₂ in both, and no such range is 0.05 eV wide. Within that stretch it comes nearest at 2.89 eV, where ε is −2.2 + 13i across c and 1.5 + 8.9i along c."]}, "run_times": {"this_property": ["r²SCAN single point with independent-particle optics (5 atoms, 504 k-points, 252-point k-mesh for the optics, 73 bands, k·p interpolation between the k-points): 32 s on 4 vCPUs (AMD EPYC)."]}}